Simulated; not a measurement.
{"formula": "ScMgZnSn", "space_group": "Pmmm", "property": "plasma frequency and Fermi velocity", "method": {"name": "r²SCAN", "program": "The DFT code and BoltzTraP2 26.3.1", "known_error": "In our tests on 28 metals, its plasma frequencies missed the measured ones by 13% in the median and were mostly too high, most of all in the magnets Fe and FeSn, at 1.7 and 2.6 times the measured."}, "notes": ["BoltzTraP2 interpolated the bands from 1071 irreducible k-points. The sums over the Fermi surface are at 300 K, without spin–orbit coupling. The plasma frequency is Drude's, unscreened. All electrons are taken to have one mean free path λ, which isn't calculated. Correlations that make electrons heavier are left out."], "structure": {"cell": {"a": 4.16, "b": 4.301, "c": 4.434}, "sites": [["Sc", "1a", 0, 0, 0], ["Mg", "1g", 0, 0.5, 0.5], ["Zn", "1d", 0.5, 0, 0.5], ["Sn", "1f", 0.5, 0.5, 0]], "relaxed_in": "r²SCAN", "starting_structure": "a calculated one from the Alexandria database"}, "values": {"plasma_frequency_eV": 5.11, "rms_fermi_velocity_1e5_m_per_s": 8.03, "resistivity_times_mean_free_path_1e-16_ohm_m2": 15.5, "lowest_plasma_frequency_eV": 4.83, "highest_plasma_frequency_eV": 5.47, "resistivity_times_mean_free_path_along_best_axis_1e-16_ohm_m2": 13.2, "resistivity_times_mean_free_path_along_worst_axis_1e-16_ohm_m2": 17.2}, "ground_state": {"method": "r²SCAN", "program": "dft", "energy_above_hull_meV_per_atom": 29, "magnetic_order": "none"}, "notes_on_the_results": {"notes": ["The plasma frequency is 5.47 eV along a, 5.02 along b and 4.83 along c, with a root mean square of 5.11. On their own k-mesh, these sums have 0.31 states per eV and atom at the Fermi level.", "The resistivity times λ is 13.2 × 10⁻¹⁶ Ω m² along a, 16.9 along b and 17.2 along c, with a harmonic mean of 15.5."]}, "run_times": {"this_property": ["r²SCAN single point with band energies, 4 runs (4 atoms, 588 k-points): from 12 s (bands at 164 k-points) to 16 s (bands at 320 k-points) on 4 vCPUs (AMD EPYC), summing to 55 s.", "r²SCAN single point with band energies (4 atoms, 588 k-points, bands at 1,071 k-points): 10 s on 16 vCPUs (AMD EPYC).", "BoltzTraP2, band interpolation and Boltzmann transport, 3 runs (4 atoms): from 7 s (3 bands, 164 irreducible k-points) to 13 s (4 bands, 1,071 irreducible k-points) on 4 vCPUs (Intel Xeon), summing to 29 s.", "Together these used 8.3 vCPU-minutes."]}}